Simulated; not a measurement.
{"property": "capture of carriers at a defect's level", "host": "α-Al₂O₃", "formula": "Al2O3", "space_group": "R-3c", "defect": "Au on a site of Al", "symbol": "Au_Al", "level": "(+2/+1)", "series": ["Capture at the levels of Au_Al in α-Al₂O₃", "Capture at the (+2/+1) level of Au_Al in α-Al₂O₃, alone and with a neighbouring defect", "Capture at the (+2/+1) level of defects on a site of Al in α-Al₂O₃", "Capture at the (+2/+1) level of Au on a cation's site, in several hosts"], "method": "Every value is calculated by DFT, and not measured, in our plane-wave PAW DFT code. Each is under its method's name: the screened hybrid HSE06; DD-r²SCAN, which is r²SCAN with a share of 1/ε∞ = 0.322 of unscreened exact exchange; the middle-range hybrid HISS; or plain r²SCAN, whose gap is too narrow. The cell has 190 sites, on r²SCAN's lattice, with one mean-value k-point and smooth cutoffs centred on 510 eV (HSE06 and HISS) and 540 eV (DD-r²SCAN and r²SCAN). Each charge's start came from a search of many sites, shapes and spins in r²SCAN and HSE06. HSE06 relaxed those starts. To find two states that a downhill path joins, one charge's structure is then given the other charge and relaxed. Each method relaxed both states at those spins, and followed each along the line through the minima, with closed shells kept unpolarised. Lower electronic states were searched for at both minima's structures, and not at the other points. The points take a looser SCF tolerance than the default, which moved a test's energy by under 0.2 meV. Where the carrier leaves its orbital on the defect, the difference of the two curves is extended as a straight line. Levels have Kumagai and Oba's correction (Phys. Rev. B 89, 195205), and count from that method's own band edges. The ions beyond the cell are added, as a second vibration that a point charge displaces, to the relaxation energies, Huang–Rhys factors, light, barriers and cross-sections. Cross-sections follow Alkauskas, Yan and Van de Walle (Phys. Rev. B 90, 075202), on each method's anharmonic curves. All take HSE06's electron–phonon coupling with the bands within 26 meV of the edge, uncorrected for the cell's charge, and a point charge's Sommerfeld factor at HSE06's harmonic mean mass. That analysis is by our own code. There is no spin–orbit coupling, dispersion term, vibrational entropy or narrowing of the gap by vibrations.", "lab_check": {"result": "This kind missed most of the marks that were set before it was compared with measurements. Only its levels passed. The figures are HSE06's, mostly for Si, Ge and GaN, and no gate oxide or silicon nitride was checked.", "levels": "Passed in HSE06 and DD-r²SCAN, and missed in the other two. 55 of 57 were found, and missed by 0.13 eV on average (10% of the gap), and by up to 0.67. DD-r²SCAN's missed by 0.13, HISS's by 0.18 and r²SCAN's by 0.28. Differences within a host missed by 0.14 eV, which is 90% of their mean size, though those over 0.2 eV had the right sign in 93% of pairs. The only three in oxides (Ga₂O₃ and ZnO) were all about 0.4 eV too shallow (34 to 71% of their depth). HSE06's gaps of GaN and AlN are 8% too narrow, and the other hybrids' 5 to 16% too wide. Oxides' gaps may be further off.", "relaxation_energies": "Missed. 20 were too large by 0.17 eV on average (53% of the measured mean), as an offset and not a factor, and the other hybrids' were larger still. In GaN about 0.07 eV of that comes from how the measured ones are defined. Changes within a host were good to 28%, and those over 0.1 eV had the right sign in 96% of pairs. Ten phonon energies were 37% too low, largely as they leave out the ions beyond the cell.", "light": "Missed. All 16 energies were too low, by 0.45 eV on average (17%; DD-r²SCAN's missed by 12% and HISS's by 11%) and by up to 1.3 in ZnO, though changes over 0.2 eV within a host all had the right sign. Ten widths in GaN were within 11% on average, but their order was unreliable.", "cross_sections": "Missed badly. 30 of 44 got a value. The 16 that release under three times their relaxation energy were off by a median factor of 10, and by up to 10⁵. The other 14 were off by a median factor of about 6,000, and by up to 10¹⁰ or more, nearly all too low, as were all 7 at attractive centres.", "barriers": "Missed. The cross-sections' own had a value for only 11, which missed by 0.02 eV on average, or as much as their size. Of the 16 classical barriers on the curves, 8 were under 0.1 eV, and the rest were 0.12 to 2.3 eV. So a high barrier or a small cross-section here doesn't show that the real capture is slow."}, "known_error": "A random sample, of 69 levels of 25 defects, was repeated in HSE06 in a cell about twice as large, at one k-point. In gaps over 2 eV the levels moved by 0.3% of the gap on average, the relaxation energies by 1.5% of their mean and the barriers by 5% of theirs. In narrower gaps those were 1.3%, 7% and 27%, the last mostly in a few cases. Cross-sections typically moved under twofold, but at worst by over 10⁵ (in Ge). By the later, fuller set of those repeats, about one in nine distances between the minima, and one in seven Huang–Rhys factors, moved by 10% or more. Searching 26 crossings in all coordinates changed their barriers by about 20% of their mean, and lowered 5 by over 0.1 eV. In a small cell, VASP's HSE06 repeated 172 sums of the two relaxation energies to 0.3% of their mean in the wider gaps, and to 0.5% in the narrower. In one more it ended in another electronic state, and was 55% higher. A barrier that rests on an extended curve is rough. Searching 47 defects again, with three times the random moves, found a state that was over 0.1 eV lower at 5 of their 154 stable charges (3%), all in oxides.", "definitions": "Q is the mass-weighted distance along the straight line from the higher charge's minimum (x = 0) to the lower's (x = 1). A charge's relaxation energy is its energy at the other's structure above its own minimum. Its phonon energy is from the cell's curvature along Q about that minimum, and its Huang–Rhys factor counts the phonons in its relaxation. A barrier on the curves is the least classical energy at which the two states meet, with the carrier at its band's edge. Tunnelling or a crossing off the line can make a real activation energy far lower, and a repulsive centre's field adds to it. Marcus's is (released − λ)²/4λ, for the mean relaxation energy λ, where the two are within twofold. A capture is inverted if it releases more than the final charge's relaxation energy. Light's energies are vertical ones, between the level and that band's edge. They're given where they lie in the gap and both charges keep the carrier on the defect, and don't show that it glows. A width is at half height, for a Gaussian. It takes one vibration along the line for all those in the cell, and so is narrower than they would give wherever soft and stiff ones both take part. A cross-section is for direct capture by many phonons alone, into one final structure, and is the coefficient over √(3kT/m), with the density-of-states mass. It leaves out capture through excited or hydrogen-like states, other vibrations, Auger capture and light, so a real one can be far larger. The carrier is taken to be in its band, though many oxides trap holes by themselves. A host's atom between the sites, with an empty site beside it, has sometimes just swung aside by about 1 Å, with its bonds whole. A small v is a vacancy.", "notes_with_values_in_HSE06_unless_they_name_another_method": ["Some of these results are doubtful; see the notes after them."], "band_gap_eV": {"HSE06": 8.11, "DD-r²SCAN": 10.15, "HISS": 9.45, "r²SCAN": 7.15}, "level_above_valence_band_eV": {"HSE06": 1.84, "DD-r²SCAN": 2.64, "HISS": 2.3, "r²SCAN": 1.19}, "distance_between_the_minima_u½Å": {"HSE06": 1.55, "DD-r²SCAN": 1.58, "HISS": 1.58, "r²SCAN": 1.51}, "longest_move_of_an_atom_Å": {"HSE06": 0.16, "DD-r²SCAN": 0.17, "HISS": 0.17, "r²SCAN": 0.15}, "part_of_each_relaxation_energy_from_ions_beyond_the_cell_eV": 0.39, "states": [{"charge": 2, "net_spin_μB": 0, "structure_in_HSE06": "One Au lies on a 6-fold site of Al, with 6 O at 1.96 to 1.97 Å.", "relaxation_energy_eV": {"HSE06": 1.31, "DD-r²SCAN": 1.44, "HISS": 1.46, "r²SCAN": 1.12}, "phonon_energy_meV": {"HSE06": 61, "DD-r²SCAN": 64, "HISS": 65, "r²SCAN": 57}, "Huang_Rhys_factor": {"HSE06": 19.0, "DD-r²SCAN": 20.0, "HISS": 20.0, "r²SCAN": 17.0}}, {"charge": 1, "net_spin_μB": 1, "structure_in_HSE06": "One Au lies on a 6-fold site of Al, with 6 O at 1.97 to 2.16 Å.", "relaxation_energy_eV": {"HSE06": 1.44, "DD-r²SCAN": 1.57, "HISS": 1.59, "r²SCAN": 1.27}, "phonon_energy_meV": {"HSE06": 58, "DD-r²SCAN": 60, "HISS": 60, "r²SCAN": 55}, "Huang_Rhys_factor": {"HSE06": 22.0, "DD-r²SCAN": 23.0, "HISS": 23.0, "r²SCAN": 20.0}}], "electron_capture": {"reaction": "Au_Al(+2) + e⁻ → Au_Al(+1)", "centre": "attractive", "energy_released_eV": {"HSE06": 6.27, "DD-r²SCAN": 7.5, "HISS": 7.14, "r²SCAN": 5.96}, "barrier_rests_on_an_extended_curve_in": "HSE06, DD-r²SCAN, HISS and r²SCAN", "barrier_on_the_curves_eV": {"HSE06": "over 2.5", "DD-r²SCAN": "over 2.5", "HISS": "over 2.5", "r²SCAN": "over 2.5"}, "Marcus's_barrier_eV": {"HSE06": "over 2.5", "DD-r²SCAN": "over 2.5", "HISS": "over 2.5", "r²SCAN": "over 2.5"}, "emitted_light_eV": {"HSE06": 4.83, "DD-r²SCAN": 5.94, "HISS": 5.55, "r²SCAN": 4.69}, "its_width_at_0_K_eV": {"HSE06": 0.79, "DD-r²SCAN": 0.82, "HISS": 0.83}, "absorbed_light_that_frees_the_carrier_eV": {"HSE06": 7.58, "DD-r²SCAN": 8.94, "HISS": 8.61, "r²SCAN": 7.08}, "doubts_on_the_cross_section": "In HSE06 the capture releases over three times its relaxation energy, where one vibration gives far too little, and other routes usually take over. An attractive centre often captures much faster through its hydrogen-like states.", "direct_multiphonon_cross_section_at_300_K_cm²": {"HSE06": "under 1e-24", "DD-r²SCAN": "under 1e-24", "HISS": "under 1e-24", "r²SCAN": "under 1e-24"}, "in_HSE06": {"coupling_eV_per_u½Å": 0.15, "coupling_taken_at": "Au_Al(+1)", "Sommerfeld_factor_at_300_K": 20.0}}, "hole_capture": {"reaction": "Au_Al(+1) + h⁺ → Au_Al(+2)", "centre": "repulsive", "energy_released_eV": {"HSE06": 1.84, "DD-r²SCAN": 2.64, "HISS": 2.3, "r²SCAN": 1.19}, "barrier_on_the_curves_eV": {"HSE06": 0.07, "r²SCAN": 0.0}, "Marcus's_barrier_eV": {"HSE06": 0.04, "DD-r²SCAN": 0.22, "HISS": 0.1, "r²SCAN": 0.0}, "emitted_light_eV": {"HSE06": 0.53, "DD-r²SCAN": 1.21, "HISS": 0.84, "r²SCAN": 0.07}, "its_width_at_0_K_eV": {"DD-r²SCAN": 0.72}, "absorbed_light_that_frees_the_carrier_eV": {"HSE06": 3.28, "DD-r²SCAN": 4.21, "HISS": 3.89, "r²SCAN": 2.46}, "direct_multiphonon_cross_section_at_300_K_cm²": {"HSE06": 2.4e-21, "DD-r²SCAN": 3.6e-23, "HISS": 5.7e-22, "r²SCAN": 8.2e-21}, "its_range_among_the_hybrids_in_decades": 1.8, "in_HSE06": {"coupling_eV_per_u½Å": 0.001, "coupling_taken_at": "Au_Al(+2)", "Sommerfeld_factor_at_300_K": 0.0013, "coefficient_at_300_K_cm³_per_s": 1.9e-14, "cross_section_cm²": {"150 K": 2.9e-22, "450 K": 7e-21}, "its_activation_energy_near_300_K_eV": 0.07}}, "agreement_between_methods": {"the_level_lies": {"in the gap's lower half": "HSE06, DD-r²SCAN, HISS and r²SCAN"}, "the_lower_barrier_on_the_curves_is": {"the hole's": "HSE06, DD-r²SCAN, HISS and r²SCAN"}, "the_electron's_capture_is": {"inverted": "HSE06, DD-r²SCAN, HISS and r²SCAN"}, "the_hole's_capture_is": {"inverted": "HSE06, DD-r²SCAN, HISS and r²SCAN"}, "range_of_λ_among_the_hybrids_as_percent_of_its_mean": 10}, "atoms_in_HSE06": {"orbital_that_takes_the_carrier": "By Löwdin's projections at x = 0.5 and one k-point, which can make like atoms differ, it has 34% on Au1 (mostly d), 20% on O5 (mostly p) and 20% on O3 (mostly p), and 1% on the half of the atoms that is furthest from the defect.", "bonds_and_near_distances_that_change_most_Å_from_+2_to_+1": ["O5–Au1 1.969 → 2.155", "O3–Au1 1.961 → 2.104", "O3–Al4 2.011 → 1.894", "Al1–O5 2.108 → 2.001", "Al3–O5 1.936 → 1.845", "Al2–O3 2.018 → 1.946"], "columns": "atom | place at x = 0, in Å from the defect's middle | move to x = 1, in Å | moments at x = 0 and 1, in μB | Bader charges likewise", "nearest_atoms": ["Au1 | 0.00 0.00 0.00 | 0.01 0.00 0.05 | 0.00 0.40 | 1.77 1.52", "O1 | -0.78 1.54 0.93 | 0.00 0.03 0.02 | 0.00 0.03 | -1.34 -1.39", "O2 | 1.72 -0.09 0.93 | 0.03 -0.01 0.03 | 0.00 0.02 | -1.34 -1.39", "O3 | -0.94 -1.45 0.93 | -0.10 -0.12 0.05 | 0.00 0.20 | -1.34 -1.48", "O4 | 0.79 -1.27 -1.28 | 0.01 0.00 0.00 | 0.00 0.03 | -1.33 -1.40", "O5 | 0.71 1.32 -1.28 | 0.03 0.09 -0.14 | 0.00 0.21 | -1.33 -1.49", "O6 | -1.50 -0.05 -1.28 | 0.00 0.01 0.01 | 0.00 0.03 | -1.33 -1.40", "Al1 | 0.00 0.00 -2.76 | 0.02 0.04 0.07 | 0.00 0.00 | 2.58 2.58", "Al2 | -2.47 -1.44 -0.38 | 0.03 0.01 0.02 | 0.00 0.00 | 2.59 2.59", "Al3 | 2.45 1.38 -2.12 | -0.01 0.01 -0.01 | 0.00 0.01 | 2.59 2.59", "Al4 | -2.41 -1.38 2.30 | 0.01 -0.03 -0.01 | 0.00 0.01 | 2.59 2.59"]}, "curves_in_HSE06": {"columns": "x | Q in u½Å | the cell's energy in eV above its own minimum, of Au_Al(+2) | of Au_Al(+1). Brackets mark a point that the curve leaves out, as one charge's electrons are changing their state there or before it, and a dash one that wasn't obtained.", "points": ["-1.38 | -2.14 | 2.630 | –", "-1.05 | -1.62 | 1.426 | –", "-0.72 | -1.11 | 0.624 | –", "-0.37 | -0.58 | 0.159 | (1.551)", "0.00 | 0.00 | 0.000 | 1.048", "0.25 | 0.39 | 0.065 | 0.576", "0.50 | 0.77 | 0.248 | 0.251", "0.75 | 1.16 | 0.536 | 0.061", "1.00 | 1.55 | 0.914 | 0.000", "1.38 | 2.13 | 1.625 | 0.132", "1.81 | 2.80 | 2.597 | 0.587", "2.26 | 3.50 | (3.739) | 1.385", "2.76 | 4.27 | (5.064) | 2.578"]}, "host_crystal": {"primitive_cell_Å": ["-4.7596 0.0000 0.0000", "2.3798 -4.1219 0.0000", "-2.3798 1.3740 4.3321"], "supercell_matrix": [[-2, -3, -1], [0, 2, -1], [3, 0, -1]], "nearest_image_Å": 12.7, "means_over_directions_in_r²SCAN": {"optical_permittivity": 3.1, "static_permittivity": 10.1, "mean_longitudinal_optical_phonon_meV": 108}, "masses_of_one_band_and_valley_in_HSE06": {"electron": {"density_of_states": 0.38, "harmonic_mean": 0.38}, "hole": {"density_of_states": 2.1, "harmonic_mean": 0.9}}}, "notes_on_the_results": {"notes_with_values_in_HSE06_unless_they_name_another_method": ["In r²SCAN the carrier changes its orbital on the defect between the minima. The curves keep to one orbital, so barriers beyond that change are less sure."]}, "run_times": ["HSE06 relaxation and search for lower electronic states in our DFT code, 3 runs (190 atoms): 18 to 21 s each on one H100.", "HSE06 in our DFT code: both charges' relaxations, the points of both curves, and the searches for lower electronic states (190 atoms): 152 s on one H100.", "HSE06 relaxation of the perfect supercell, and band edges in the primitive cell, in our DFT code (190 atoms): 22 s on one H200.", "HSE06 electron–phonon couplings with the band edges in our DFT code (190 atoms): 109 s on one H100.", "DD-r²SCAN in our DFT code: both charges' relaxations, the points of both curves, and the searches for lower electronic states (190 atoms): 199 s on one H100.", "DD-r²SCAN relaxation of the perfect supercell, and band edges in the primitive cell, in our DFT code (190 atoms): 14 s on one H200.", "HISS in our DFT code: both charges' relaxations, the points of both curves, and the searches for lower electronic states (190 atoms): 199 s on one H100.", "HISS relaxation of the perfect supercell, and band edges in the primitive cell, in our DFT code (190 atoms): 28 s on one H200.", "r²SCAN in our DFT code: both charges' relaxations, the points of both curves, and the searches for lower electronic states (190 atoms): 687 s on 32 vCPUs (AMD EPYC 9755).", "r²SCAN relaxation of the perfect supercell, and band edges in the primitive cell, in our DFT code (190 atoms): 12 s on 32 vCPUs (AMD EPYC)."]}